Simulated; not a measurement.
{"formula": "GaAl3As4", "space_group": "P-43m", "property": "point defect", "of": {"defect": "Ga on Al's site"}, "method": {"name": "DD-RSH-CAM supercell at one k-point, with the atoms held where r²SCAN left them after a search in PBEsol, and corrected for its size", "program": "VASP 6.6.1, with our DFT code for the band gap and the permittivities, and pydefect 0.10.1 for the correction", "known_error": "This sort of defect wasn't checked systematically, but donors' levels deeper than 0.1 eV were 0.4 eV from measured ones on average, and anion vacancies' 0.2 eV."}, "notes": ["An electron that might trap itself beside it wasn't sought. Only the nearest neighbours are listed, so longer bonds may be left out.", "The remaining notes are on the crystal's structure and ground state.", "The gap in r²SCAN is typically 20 to 30% too narrow, by our tests."], "values": {"host_band_gap_eV": 2.11, "stable_charges": [0], "transition_levels": []}, "structure": {"cell": {"a": 5.677}, "sites": [["Ga", "1a", 0, 0, 0], ["Al", "3c", 0, 0.5, 0.5], ["As", "4e", 0.2504, 0.2504, 0.2504]], "relaxed_in": "r²SCAN", "starting_structure": "an ordered model of a disordered alloy, made by putting other elements into a structure from the Materials Project or the Crystallography Open Database and relaxing it with the learned potential PET-OMat"}, "ground_state": {"method": "r²SCAN", "program": "our DFT code", "energy_above_hull_meV_per_atom": 3, "magnetic_order": "none"}, "notes_on_the_results": {"notes": ["Charges from +2 to −2 were calculated, in a supercell of 48 atoms whose images lie 9.8 Å apart. There, at one mean-value k-point, away from Γ, VASP relaxed 13 defect structures with PBEsol, and then, with r²SCAN, the best at each charge that the defect held. A relaxation stops, often at its first step in the second functional, once it is predicted to gain under 4 meV more in the first or 8 meV in the second, and that gain is counted. One that runs out of steps may have up to 50 meV left. The size correction (after Kumagai and Oba) uses a static permittivity of 11.0.", "VASP then ran DD-RSH-CAM on one of the defect's structures and on the perfect cell, with the atoms held. Those are the states that were stable in r²SCAN or might become so, and the hybrid hasn't tested any other charge. The valence-band top is the perfect cell's highest level, moved by r²SCAN's step from its k-point to the true top, and the gap of 2.1 eV is DD-RSH-CAM's by our DFT code. DD-RSH-CAM's share of exact exchange falls from 100% at short range to 11% at long range, which is the inverse of the crystal's electronic permittivity, and is half way between at 0.4 Å.", "The defect is neutral at every Fermi level, with no level found in the gap. No positive state was found to be stable in the gap. No negative state was found to be stable in the gap.", "Counting from the valence-band top, the study from r²SCAN's energies, in HSE06's gap of 1.9 eV, has no level in the gap.", "At a charge of 0, it has 4 As at 2.46 Å, where Al had 4 As at 2.46 Å."]}, "run_times": {"this_property": ["Our DFT code, r²SCAN DFPT permittivity and Born charges with their ground state (8 atoms, 5×5×5 k-mesh, 5×5×5 k-mesh for the density and further k-points of its own for the field's response): 31 s on 4 vCPUs (AMD EPYC).", "Our DFT code, RPA@r²SCAN dielectric matrix at one q-point with its ground state (8 atoms, 4 k-points, 763 empty bands, 150 eV screening cutoff): 10 s on 16 vCPUs (AMD EPYC).", "Our DFT code, DD-RSH-CAM single point (8 atoms, 54 k-points): 17 s on 16 vCPUs (AMD EPYC).", "Our DFT code, DD-RSH-CAM's screened stand-in single point with band energies (8 atoms, 54 k-points, bands at 1 k-point): 25 s on 16 vCPUs (AMD EPYC).", "Our DFT code, r²SCAN single point (8 atoms, 54 k-points): 6 s on 4 vCPUs (AMD EPYC).", "Our DFT code, HSE06 single point with band energies (8 atoms, 54 k-points, bands at 1 k-point): 14 s on 16 vCPUs (AMD EPYC).", "Our DFT code, r²SCAN single point with band energies (8 atoms, 5×5×5 k-mesh, bands at 4 k-points): 4 s on 4 vCPUs (AMD EPYC).", "Our DFT code, r²SCAN DFPT Γ-point phonons, permittivity and Born charges with their ground state (8 atoms, 5×5×5 k-mesh, 5×5×5 k-mesh for the density and further k-points of its own for the field's response): 24 s on 16 vCPUs (AMD EPYC).", "pydefect, finite-size charge corrections, 13 runs: 1 to 2 s each on 4 vCPUs (AMD EPYC), summing to 25 s.", "Its runs, timed or not, include those on the perfect crystal, and the semilocal search for the defect's structures."]}}